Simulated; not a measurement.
{"formula": "Ag3ZrCl8", "space_group": "C222", "property": "relaxed structure and formation energy", "method": {"name": "r²SCAN+rVV10", "program": "dft", "known_error": "On compounds with a large volume per atom in our tests, it missed measured formation enthalpies by 0.06 eV per atom and volumes by 1.7% on average. Its competing phases and elements may have used any of our builds. Put on one zero, their energies agreed within 0.13 meV per atom in nine of ten, but about one magnetic run in fifty ended in another state."}, "notes": ["The hull is built from a list of measured and predicted phases of these elements, in the same method. Most of those were relaxed by a learned potential and then loosely by DFT, which in a few left the potential's cell as it was.", "In our tests the cohesive energies of 22 transition metals missed by 0.4 eV per atom on average, and a compound carries its elements' errors in proportion.", "The states at the Fermi level are averaged over about 0.1 eV.", "A label such as Ag1 counts that element's sites, in the structure's order.", "The formation energy is relative to fcc Ag, ω-Zr (lower in r²SCAN+rVV10 than its usual form) and Cl₂ molecules.", "Our list of phases has no other structure of this formula, so none was compared.", "Without a U, r²SCAN+rVV10 can turn an insulating oxide or halide with moments into a metal.", "r²SCAN+rVV10 can give a metal moments that are too large, or that the real one lacks, and can choose the wrong order."], "caution": "Some of these results are doubtful; see the notes after them.", "structure": {"cell": {"a": 7.093, "b": 10.991, "c": 7.655}, "sites": [["Ag", "2a", 0, 0, 0], ["Ag", "4k", 0.25, 0.25, 0.7635], ["Zr", "2d", 0, 0, 0.5], ["Cl", "4g", 0, 0.2293, 0], ["Cl", "4h", 0, 0.2286, 0.5], ["Cl", "8l", 0.2517, -0.0041, 0.7228]], "relaxed_in": "r²SCAN+rVV10", "before_relaxation": {"source": "a calculated one from the Alexandria database", "space_group": "C222", "cell": {"a": 7.163, "b": 11.946, "c": 7.8}, "sites": [["Ag", "2a", 0, 0, 0], ["Ag", "4k", 0.25, 0.25, 0.7655], ["Zr", "2d", 0, 0, 0.5], ["Cl", "4g", 0, 0.2116, 0], ["Cl", "4h", 0, 0.2126, 0.5], ["Cl", "8l", 0.2497, 0.0104, 0.7201]]}}, "values": {"formation_energy_eV_per_atom": -1.252, "energy_above_hull_meV_per_atom": 34, "cohesive_energy_eV_per_atom": 3.42, "band_gap_eV": 0.0, "states_at_fermi_level_per_eV_per_atom": 0.36, "unenhanced_sommerfeld_coefficient_mJ_per_K2_per_mol_of_atoms": 0.85, "density_g_per_cm3": 3.89, "volume_Å3_per_atom": 24.86, "magnetic_order": "ferromagnetic", "kind_of_order_is_decided_in_this_method": false, "net_moment_μB_per_formula_unit": 0.35, "dimensions_of_bonding": 3, "is_polar": false, "nearest_neighbours_Å": {"Zr–Cl": 2.47, "Ag–Cl": 2.52}, "neighbours": {"Ag1": "6 Cl (2 at 2.52 and 4 at 2.77 Å) [AgCl₆ octahedron, uneven bonds, angles 80 to 100°]", "Ag2": "6 Cl (2 at 2.54, 2 at 2.70 and 2 at 2.81 Å) [AgCl₆ octahedron, uneven bonds, angles 80 to 99°]", "Zr": "6 Cl (4 at 2.47 and 2 at 2.51 Å) [ZrCl₆ octahedron]", "Cl1": "3 Ag (1 at 2.52 and 2 at 2.54 Å)", "Cl2": "1 Zr at 2.51 Å and 2 Ag at 2.70 Å", "Cl3": "1 Zr at 2.47 Å and 2 Ag at 2.77 and 2.81 Å"}, "shortest_distances_of_other_pairs_Å": {"Ag–Ag": 3.74, "Ag–Zr": 3.83}, "lowest_mixture_of_other_formulas": [{"formula": "Ag3Cl4", "space_group": "P-1", "share_of_atoms": 0.583, "formation_energy_eV_per_atom": -0.66, "structure_is_by_analogy": true}, {"formula": "ZrCl4", "space_group": "P2/c", "share_of_atoms": 0.417, "formation_energy_eV_per_atom": -2.161, "structure_is_from": "the Materials Project"}], "energy_above_that_mixture_meV_per_atom": 34}, "notes_on_the_results": {"notes": ["DFT reaches this structure both by itself and after a learned potential has taken the relaxation's first steps. No distortion of lower symmetry was looked for, except any that an order of spins or orbitals brings, so the crystal may be unstable against one.", "Through its 6 Cl, Ag1 shares edges with 4 Ag and 2 Zr. Through its 6 Cl, Ag2 shares edges with 2 Ag and 2 Zr, and corners with 4 Ag (Ag–Cl–Ag 170°). Through its 6 Cl, Zr shares edges with 6 Ag.", "The magnetic order is undecided, since the lowest states are too close to rank with confidence.", "Its Fermi level lies about 0.6 eV below a gap of about 1.7 eV, with 1 hole between them for every 12 atoms."]}, "run_times": {"relaxation_and_ground_state": ["The learned potential PET-MAD, first guess at the structure, which DFT may not use (12 atoms): 10 s on 4 vCPUs (AMD EPYC).", "r²SCAN+rVV10 single point, 3 runs (12 atoms): from 10 s (90 k-points, light settings) to 18 s (36 k-points, spin-polarised) on 4 vCPUs (AMD EPYC), summing to 40 s.", "r²SCAN+rVV10 single point, 17 runs: from 6 s (12 atoms, 90 k-points, spin-polarised, light settings) to 2.3 min (24 atoms, 192 k-points, spin-polarised) on 16 vCPUs, summing to 7.6 min.", "r²SCAN+rVV10 relaxation, 4 runs (12 atoms): from 9 s (48 k-points, spin-polarised, 6 steps) to 36 s (384 k-points, 6 steps) on 16 vCPUs, summing to 82 s.", "r²SCAN+rVV10 single point with band energies (12 atoms, 384 k-points, bands at 140 k-points, spin-polarised): 77 s on 16 vCPUs (Intel Xeon).", "Together these used 2.8 vCPU-hours."]}}